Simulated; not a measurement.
{"material": "amorphous Ge₃₇In₂₀Se₄₃", "family": "selector and phase-change alloys", "design": {"base": "Se", "second": "In", "second_percent": 20, "third": "Ge", "third_percent": 37, "fourth": null, "fourth_percent": 0}, "nominal_atomic_percent": {"Ge": 37.0, "In": 20.0, "Se": 43.0}, "method": "One cell of this glass, which learned potentials quenched from the melt and DFT then relaxed. One cell's values scatter about the glass's. The melts were cooled under a load, which was chosen to bring six trial glasses near their measured densities. So fast a quench leaves more disorder than a real glass has, and the composition may really crystallise or unmix. The cells were relaxed in r²SCAN+rVV10 at one k-point, without spin, first by VASP and then more tightly by our DFT code, which moved this cell's atoms by up to 0.10 Å. The density, the neighbours, the spectrum and HSE06's levels are our DFT code's, of the cells as it left them. The moduli, the formation energy and any dielectric constant are VASP's, of the cells as VASP had left them. A cell counts as relaxed if no force is over 0.15 eV/Å. A learned potential proposes how the ions follow a strain or a field, and directions in which it slides are pinned. That can leave one cell's modulus a fifth too high. The moduli are Voigt's averages, an upper bound. Neighbours are counted within 0.4 Å of the sum of their covalent radii but not across four-membered rings, and their means are over the atoms. The mean bond length averages each kind of bond's median. The formation energy is from the elements' crystals and molecules, whose runs had their own cutoff and k-meshes, with no correction. The electrons' responses are plain r²SCAN's. The spectrum is our DFT code's, of independent electrons on a 2×2×2 mesh, with the empty bands raised by HSE06's shift. Tauc's line is fitted where α is 100,000 to 400,000 per cm. The index is at 1550 nm, from that spectrum alone. The index leaves out the defects' absorption, below the Tauc gap or under 0.25 eV in r²SCAN. A nearly gapless cell's index can be a fifth from the others'. In plain r²SCAN this cell's gap is 0.51 eV at Γ, but 0.25 eV on the spectrum's mesh, so a gap at Γ overstates its band gap.", "check_against_measurements": {"summary": "Against measurements on chalcogenide films and glasses, this method's mean error, and its root-mean-square error in a change, were: density 3% low and 4% (32 cases, and 1 with no value); Young's modulus 14% low and 20% (32 cases); index 7% high and 11% (18 cases); dielectric constant κ 4% high and 24% (8 cases, and 2 with no value); Tauc gap 22% low and 29% (27 cases). Over amorphous materials of all sorts, they were 1% high and 2% for 50 bond lengths, and 1% high and 13% for 53 coordination numbers. Between like materials the Tauc gap did no better than predicting no change. There were too few cases to judge dielectric constant κ. No formation energy or thermal conductivity was compared. The check didn't have our DFT code's relaxation, spectra and levels, so the errors with those are untested.", "properties": {"density": {"bar": "met", "least_change_taken_as_resolved": "10%"}, "Young's modulus": {"bar": "missed, with an error in a change of 20%, against a bar of 13% and 44% for predicting no change", "least_change_taken_as_resolved": "22%"}, "refractive index": {"bar": "missed, with an error in a change of 11%, against a bar of 3.5% and 22% for predicting no change", "least_change_taken_as_resolved": "13%"}, "mean bond length": {"bar": "missed, with an error in a change of 2.7% among films, against a bar of 2% and 22% for predicting no change", "least_change_taken_as_resolved": "4%"}, "mean coordination number": {"bar": "missed, with an error in a change of 13% (15% among films), against a bar of 10% and 69% for predicting no change", "least_change_taken_as_resolved": "17%"}}, "failed": {"Tauc gap, between like materials": "an error in a change of 29%, against a bar of 9% and 24% for predicting no change"}}, "atoms_in_the_cell": {"Ge": 37, "In": 20, "Se": 43}, "density_g_per_cm3": 5.346, "youngs_modulus_gpa": null, "mean_coordination": 3.42, "mean_bond_length_angstrom": 2.593, "formation_energy_ev_per_atom": -0.231, "refractive_index": 4.152, "tauc_gap_ev": 0.404, "bulk_modulus_gpa": null, "shear_modulus_gpa": null, "hse06_gap_between_levels_at_gamma_ev": 0.713, "failures": ["It gave no response to a field. As VASP had left it, its gap in r²SCAN is under 0.25 eV on the spectrum's finer mesh, which is too narrow for a finite field, and its response is left out."], "structure_from_the_learned_potential": {"cubic_cell_side_angstrom": 13.813, "positions_angstrom": {"Ge": [[3.101, 8.364, 7.013], [4.857, 10.584, 1.105], [10.72, 6.725, 11.563], [7.806, 2.717, 10.957], [13.744, 3.73, 5.46], [5.117, 13.029, 1.241], [13.716, 10.076, 9.217], [10.645, 10.977, 6.929], [3.202, 7.625, 3.143], [7.354, 1.031, 3.2], [0.299, 2.736, 0.974], [10.144, 3.373, 10.423], [5.06, 9.346, 10.9], [0.553, 5.159, 9.88], [8.53, 12.399, 6.613], [6.076, 11.146, 9.541], [12.282, 6.381, 9.542], [0.299, 2.69, 10.552], [12.078, 1.546, 0.012], [7.064, 8.221, 2.863], [10.086, 8.108, 13.614], [6.034, 11.704, 7.05], [4.79, 7.71, 9.002], [6.452, 3.475, 1.0], [8.397, 13.234, 11.012], [7.257, 5.186, 11.291], [8.188, 11.253, 12.518], [6.348, 9.634, 13.056], [12.753, 8.166, 7.875], [7.666, 7.953, 0.444], [11.881, 1.842, 11.267], [4.449, 10.142, 5.699], [1.819, 0.854, 9.57], [10.923, 4.669, 8.385], [12.383, 12.018, 8.388], [4.917, 9.387, 3.298], [9.521, 5.656, 6.472]], "In": [[2.216, 12.98, 7.311], [3.118, 5.615, 1.412], [3.506, 5.168, 12.499], [8.388, 1.837, 13.456], [0.697, 9.15, 5.848], [10.733, 1.576, 5.949], [13.663, 10.194, 1.864], [7.942, 3.174, 7.877], [5.913, 1.324, 9.259], [3.472, 0.813, 13.622], [10.263, 11.774, 2.184], [2.702, 10.227, 11.642], [6.193, 6.186, 5.834], [3.506, 1.957, 3.653], [10.781, 4.46, 2.908], [13.677, 13.052, 3.835], [3.298, 3.714, 7.422], [13.634, 12.477, 12.072], [13.413, 6.194, 13.437], [10.692, 8.316, 4.078]], "Se": [[12.798, 13.15, 0.556], [5.09, 13.613, 3.641], [2.337, 13.236, 11.591], [1.757, 6.71, 11.246], [10.703, 4.532, 12.554], [13.809, 9.897, 11.679], [8.599, 6.934, 10.396], [9.057, 13.462, 4.464], [10.365, 10.431, 13.124], [2.432, 11.456, 5.072], [9.028, 3.468, 5.259], [1.506, 5.54, 7.723], [1.509, 3.009, 12.678], [11.625, 6.212, 5.264], [5.624, 3.666, 6.319], [11.626, 7.755, 1.603], [12.07, 10.49, 4.938], [8.56, 9.769, 3.907], [2.015, 2.016, 5.802], [13.409, 13.47, 6.862], [6.74, 7.982, 7.626], [3.562, 2.521, 9.777], [5.809, 13.117, 11.018], [4.834, 4.034, 2.795], [11.737, 13.284, 10.451], [12.493, 2.056, 4.015], [5.073, 2.797, 12.884], [4.894, 0.009, 7.065], [10.234, 1.663, 1.483], [9.334, 0.431, 7.984], [10.413, 8.821, 7.885], [0.831, 8.018, 3.441], [12.486, 2.924, 7.631], [2.199, 10.699, 8.808], [0.596, 4.77, 2.153], [2.553, 10.402, 0.475], [7.507, 13.381, 1.043], [1.775, 0.99, 1.898], [7.625, 6.088, 3.672], [3.587, 6.509, 5.279], [6.596, 5.844, 13.656], [8.463, 10.886, 9.935], [5.112, 5.471, 10.151]]}}, "structure_relaxed_by_dft": {"cubic_cell_side_angstrom": 13.756, "positions_angstrom": {"Ge": [[3.009, 8.679, 6.916], [4.799, 10.567, 1.003], [10.743, 6.842, 11.609], [8.089, 2.617, 10.973], [13.657, 3.826, 5.574], [5.242, 12.964, 1.15], [0.549, 9.659, 8.733], [10.614, 10.768, 6.807], [3.061, 7.651, 3.053], [7.666, 1.031, 3.092], [0.35, 2.764, 0.973], [10.412, 3.413, 10.729], [4.834, 9.289, 10.743], [0.401, 5.201, 9.967], [8.552, 12.31, 6.591], [5.992, 11.059, 9.421], [12.153, 6.541, 9.434], [0.219, 2.715, 10.636], [12.08, 1.552, 0.049], [6.97, 8.287, 2.78], [9.905, 8.12, 13.667], [5.968, 11.67, 6.928], [4.281, 7.445, 9.035], [6.374, 3.166, 1.238], [8.407, 13.096, 10.858], [7.431, 4.942, 11.58], [8.04, 11.091, 12.391], [6.143, 9.461, 12.879], [12.294, 7.821, 7.195], [7.472, 7.8, 0.393], [11.867, 1.555, 11.29], [4.286, 10.323, 5.45], [1.679, 1.03, 9.409], [10.969, 4.541, 8.605], [12.557, 11.512, 8.184], [4.8, 9.38, 3.167], [9.411, 5.295, 6.823]], "In": [[2.182, 13.222, 7.0], [3.113, 5.583, 1.427], [3.609, 4.932, 12.565], [8.534, 1.815, 13.482], [0.717, 9.603, 5.589], [10.796, 1.432, 6.048], [13.286, 9.635, 1.221], [7.76, 3.281, 8.065], [5.874, 1.384, 9.087], [3.339, 0.604, 13.582], [10.557, 11.708, 2.137], [2.679, 10.462, 11.641], [5.933, 6.4, 5.882], [3.616, 1.965, 3.69], [10.727, 4.272, 3.016], [13.358, 13.004, 3.716], [3.233, 3.841, 7.51], [13.421, 12.309, 11.861], [13.49, 6.77, 13.608], [10.06, 8.132, 4.373]], "Se": [[12.921, 13.092, 0.492], [5.28, 13.655, 3.52], [2.216, 13.255, 11.397], [1.713, 6.506, 11.486], [11.345, 4.774, 12.682], [0.133, 9.808, 11.364], [8.561, 6.774, 10.551], [9.246, 13.289, 4.484], [10.235, 10.433, 13.147], [2.421, 11.752, 4.672], [9.046, 3.31, 5.365], [1.374, 5.593, 7.81], [1.624, 2.879, 12.658], [11.597, 6.102, 5.419], [5.557, 3.889, 6.434], [11.103, 7.49, 1.874], [11.874, 10.286, 4.717], [8.346, 10.04, 3.591], [2.083, 2.11, 5.809], [13.176, 13.271, 6.671], [6.309, 8.117, 7.728], [3.528, 2.59, 9.79], [5.812, 13.073, 10.827], [4.827, 4.15, 2.918], [11.759, 12.984, 10.049], [12.523, 2.119, 4.076], [5.102, 2.569, 13.012], [4.942, 0.084, 6.9], [10.242, 1.64, 1.689], [9.161, 0.429, 7.998], [9.843, 8.537, 7.27], [0.747, 8.171, 3.341], [12.5, 2.855, 7.701], [2.577, 11.086, 8.573], [0.56, 4.904, 2.006], [2.479, 10.824, 0.51], [7.653, 13.284, 1.005], [1.824, 1.037, 2.01], [7.731, 6.359, 3.98], [3.358, 6.623, 5.224], [7.541, 5.334, 0.28], [8.385, 10.685, 9.859], [5.307, 5.469, 10.636]]}}, "structure_as_vasp_had_left_it": {"cubic_cell_side_angstrom": 13.772, "positions_angstrom": {"Ge": [[3.023, 8.651, 6.926], [4.806, 10.593, 1.019], [10.748, 6.847, 11.626], [8.082, 2.614, 10.961], [13.693, 3.817, 5.579], [5.248, 12.994, 1.167], [0.549, 9.648, 8.727], [10.612, 10.788, 6.81], [3.053, 7.672, 3.05], [7.683, 1.056, 3.095], [0.342, 2.772, 0.979], [10.416, 3.405, 10.722], [4.86, 9.29, 10.778], [0.399, 5.214, 9.975], [8.547, 12.327, 6.605], [6.01, 11.059, 9.445], [12.157, 6.55, 9.447], [0.21, 2.722, 10.647], [12.087, 1.553, 0.057], [6.973, 8.292, 2.781], [9.916, 8.132, 13.686], [5.965, 11.679, 6.949], [4.278, 7.442, 9.089], [6.378, 3.183, 1.244], [8.418, 13.113, 10.869], [7.44, 4.946, 11.575], [8.071, 11.114, 12.419], [6.16, 9.492, 12.912], [12.288, 7.856, 7.216], [7.479, 7.811, 0.393], [11.874, 1.547, 11.303], [4.285, 10.326, 5.468], [1.663, 1.025, 9.419], [10.977, 4.547, 8.598], [12.562, 11.514, 8.196], [4.804, 9.392, 3.179], [9.47, 5.331, 6.769]], "In": [[2.186, 13.233, 7.019], [3.108, 5.615, 1.395], [3.615, 4.93, 12.57], [8.545, 1.845, 13.492], [0.72, 9.63, 5.603], [10.845, 1.396, 6.058], [13.317, 9.674, 1.2], [7.84, 3.221, 8.04], [5.888, 1.392, 9.131], [3.332, 0.604, 13.603], [10.543, 11.749, 2.154], [2.688, 10.479, 11.635], [5.936, 6.379, 5.885], [3.628, 1.997, 3.704], [10.777, 4.286, 3.009], [13.416, 13.009, 3.705], [3.244, 3.84, 7.521], [13.426, 12.305, 11.888], [13.482, 6.785, 13.624], [10.072, 8.163, 4.37]], "Se": [[12.924, 13.105, 0.516], [5.292, 13.692, 3.537], [2.203, 13.268, 11.41], [1.711, 6.515, 11.497], [11.351, 4.772, 12.69], [0.133, 9.796, 11.384], [8.569, 6.78, 10.55], [9.245, 13.309, 4.5], [10.266, 10.445, 13.176], [2.427, 11.767, 4.676], [9.093, 3.304, 5.366], [1.372, 5.604, 7.814], [1.62, 2.878, 12.678], [11.621, 6.121, 5.428], [5.58, 3.852, 6.434], [11.124, 7.503, 1.87], [11.876, 10.312, 4.715], [8.341, 10.064, 3.573], [2.076, 2.11, 5.825], [13.177, 13.278, 6.678], [6.286, 8.119, 7.737], [3.514, 2.587, 9.817], [5.815, 13.061, 10.864], [4.833, 4.191, 2.911], [11.758, 12.991, 10.064], [12.561, 2.107, 4.074], [5.114, 2.573, 13.026], [4.946, 0.081, 6.929], [10.252, 1.653, 1.708], [9.158, 0.435, 8.018], [9.827, 8.555, 7.268], [0.739, 8.194, 3.34], [12.525, 2.858, 7.714], [2.582, 11.076, 8.591], [0.549, 4.917, 2.005], [2.486, 10.853, 0.509], [7.661, 13.316, 1.011], [1.818, 1.055, 2.025], [7.759, 6.372, 3.986], [3.352, 6.613, 5.214], [7.553, 5.347, 0.263], [8.407, 10.69, 9.882], [5.313, 5.452, 10.612]]}}, "electronic_dielectric_constant": null, "notes_on_the_results": {"why_null": "Values of youngs_modulus_gpa, bulk_modulus_gpa and shear_modulus_gpa that aren't known to be sound are left out."}, "run_times": ["melt and quench on a learned NEP in LAMMPS, and an anneal on PET-MAD-S 1.6, 6 runs (100 atoms): 1,132 to 1,195 s each on 4 vCPUs (AMD EPYC).", "r²SCAN+rVV10 relaxation in our DFT code, 6 runs (100 atoms): 97 to 263 s each on 8 vCPUs (AMD EPYC, Intel Xeon).", "r²SCAN optical spectrum and HSE06 levels in our DFT code, 6 runs (100 atoms): 91 to 157 s each on 16 vCPUs (AMD EPYC)."]}